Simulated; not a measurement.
{"material": "amorphous SiO₂/largely crystalline HfO₂ with an oxide layer of 75% Ce and 25% Ta", "family": "dipole layers between amorphous silica and largely crystalline hafnia", "design": {"dopant": "Ce", "codopant": "Ta", "share": 25}, "added_cations_1e14_per_cm2": {"Ce": 5.44, "Ta": 1.81}, "method": "Learned potentials made this structure. NEP89 quenched the two films, and PET-MAD relaxed them, and then, with every mass set to 25 u, melted the middle of the stack at 5000 K, held it at 3200 K for 4.5 ps, cooled it to 1400 K in 9 ps and then to 100 K, and relaxed it. r²SCAN at 500 eV (PAW, Γ point, dipole correction) then relaxed it for up to 12 steps, towards 0.12 eV/Å. Atoms tagged 0 stayed where the potentials put them, and those tagged 2 moved as one body. The undoped stacks' and crystalline oxides' values were calculated beforehand in the DFT code, with the same PAW files. A threshold shift is the vacuum step of a blank, which is the same stack with a layer of HfO₂, less this stack's.", "check_against_measurements": "This method missed its check: for six elements, differences between mean shifts were 0.32 V off, where 0.25 was allowed and predicting no change gives 0.44. That supports a large change's direction, and not its size. The other quantities are unchecked. No measured shift was compared for Ce.", "limits": "There is no silicon channel, gate metal or fixed charge, and the layer was put at the interface by hand. The potentials have no explicit long-range electrostatics. PET-MAD's energies favour large dipoles more than r²SCAN's do, so it probably exaggerates differences between layers. The slab's free faces can set its gap. The melt's height is fixed by an assumed volume for each oxide, which the added thickness mostly repeats.", "note": "This is one small glass. Its step scatters from glass to glass by 0.6 to 1.2 V, depending on the layer, so only the mean of many is a prediction. A state's shares are as the DFT code divides it among the atoms, and another division would give other shares.", "zero_of_the_shifts": "The blank only adds HfO₂ to HfO₂, which should shift nothing, yet its vacuum step lies 0.26 ± 0.05 V from that of the stack with no layer, for an unknown cause. So the zero of these shifts is unsure by about that much, and those from the blank were mostly more negative than the measured ones.", "threshold_shift_of_all_cells_V": {"mean": -0.373, "standard_error": 0.055, "cells": 120, "mean_from_the_stack_with_no_layer": -0.098}, "r2SCAN": {"vacuum_step_hafnia_less_silica_eV": -1.215, "slab_gap_eV": 1.242, "highest_filled_state_shares": {"O": 0.81, "Si": 0.01, "Hf": 0.02, "Ce": 0.16, "Ta": 0.01}, "lowest_empty_state_shares": {"O": 0.03, "Si": 0.0, "Hf": 0.0, "Ce": 0.97, "Ta": 0.0}, "threshold_shift_V": -0.708, "largest_force_left_eV_per_angstrom": 0.279, "dopants": {"Ce": {"effective_coordination_number": 4.55, "oxygen_bond_angstrom": 2.198, "share_of_its_oxygens_on_Si": 0.6, "share_of_its_oxygens_on_Hf": 0.44}, "Ta": {"effective_coordination_number": 5.78, "oxygen_bond_angstrom": 1.987, "share_of_its_oxygens_on_Si": 0.15, "share_of_its_oxygens_on_Hf": 0.77}}, "Si_O_Si_bridges": 37, "oxygens_on_one_Si": 23, "O_O_bonds": 0}, "structure_from_the_learned_potentials": {"cell_angstrom": [10.5, 10.5, 30.0], "elements": "O O O O O Si O Si O O O O Si O Si O Si O Si O O O O Si O Si Si Si O Si O O O Si O Si Si O Si Si O O Si O O Si O Si O O O O O O O Si Si O O O O Si O O O O O O Si O O Si O O O O Hf O Hf Hf Hf Hf O O O O O O O Hf O O O O O O Hf O Hf Hf O O O O O O Hf O O O O Hf O Hf O O O Hf O Hf O O O O Hf O O O O O Hf Hf Hf O O Hf Hf O O Hf O Hf Hf Hf Ce Ce Ce O O O Ta O O O Ce O O O Ta O O O O O Ce O O Ce O", "tags": "1110100010101001100111111110100100011111110100100011001110100000010000101121112222212122212111212212111121221121212122222211221222121111121121121111111111111111111111111", "positions_angstrom": [[4.613, 1.91, 10.408], [2.448, 7.562, 9.984], [4.0, 4.413, 10.078], [7.817, 4.798, 8.25], [9.046, 3.466, 11.857], [1.522, 1.25, 6.499], [5.402, 3.393, 7.993], [4.64, 0.647, 6.631], [7.116, 9.896, 15.543], [2.52, 8.545, 5.679], [3.826, 3.056, 12.527], [1.077, 5.396, 6.98], [4.604, 0.408, 9.767], [9.558, 6.74, 8.211], [8.636, 4.002, 7.094], [9.682, 0.905, 9.628], [4.18, 2.627, 16.677], [3.071, 0.876, 6.385], [10.462, 2.067, 8.853], [3.344, 5.054, 18.829], [4.154, 6.261, 14.345], [7.388, 6.251, 10.208], [9.184, 2.912, 20.501], [4.546, 7.279, 13.125], [0.766, 4.872, 12.274], [0.492, 5.316, 13.875], [5.68, 7.084, 19.872], [1.106, 8.886, 6.397], [0.847, 6.946, 13.914], [4.436, 5.568, 5.998], [0.708, 10.421, 5.937], [0.511, 3.084, 10.063], [4.964, 9.688, 5.997], [10.241, 6.297, 6.792], [1.336, 2.779, 5.894], [0.425, 1.252, 13.724], [3.605, 2.013, 13.781], [10.238, 0.011, 14.505], [4.624, 3.333, 11.147], [9.887, 0.133, 11.059], [3.083, 7.894, 12.724], [9.817, 5.392, 10.223], [2.011, 4.146, 6.526], [5.544, 8.405, 13.766], [1.316, 8.785, 8.023], [4.153, 4.334, 8.478], [4.58, 0.703, 13.798], [5.995, 3.208, 6.469], [0.04, 7.7, 6.014], [4.352, 5.691, 7.619], [2.33, 6.75, 17.154], [8.39, 10.179, 11.383], [7.597, 3.036, 6.363], [9.241, 5.176, 6.125], [3.126, 10.16, 9.67], [10.302, 4.106, 11.111], [6.554, 5.708, 11.525], [9.753, 3.099, 7.835], [7.414, 5.713, 12.874], [5.626, 4.54, 5.604], [3.855, 8.33, 7.918], [4.02, 8.399, 6.288], [4.667, 7.1, 5.552], [5.421, 1.825, 5.865], [1.115, 1.322, 8.044], [5.56, 10.055, 10.737], [2.792, 3.655, 7.879], [5.012, 0.698, 8.215], [2.661, 8.774, 8.941], [3.067, 4.83, 5.484], [6.073, 4.077, 11.478], [8.626, 5.834, 9.18], [2.242, 8.153, 20.433], [5.8, 3.059, 20.573], [2.182, 2.0, 24.514], [2.598, 2.357, 17.132], [3.898, 9.319, 20.426], [5.675, 8.289, 20.998], [7.432, 8.398, 24.087], [2.18, 5.812, 22.992], [0.431, 8.399, 24.09], [0.432, 3.148, 24.09], [7.432, 6.925, 22.7], [9.164, 0.201, 20.834], [0.431, 9.65, 22.505], [5.084, 1.268, 16.969], [0.432, 1.676, 22.7], [5.683, 7.253, 24.514], [0.432, 4.4, 22.507], [3.884, 4.02, 20.397], [9.179, 9.692, 24.461], [0.494, 7.751, 18.86], [2.123, 2.935, 20.669], [0.501, 5.339, 18.778], [9.18, 2.0, 24.513], [8.875, 7.212, 16.907], [3.932, 8.398, 24.091], [7.43, 1.675, 22.699], [5.734, 1.426, 19.132], [5.681, 5.812, 22.992], [7.46, 2.619, 15.72], [7.422, 2.602, 18.65], [5.673, 5.647, 20.671], [3.238, 8.782, 15.547], [2.181, 7.251, 24.516], [9.166, 5.497, 20.766], [5.68, 0.562, 22.989], [9.181, 7.251, 24.515], [5.683, 0.29, 20.82], [2.235, 0.2, 20.878], [3.929, 4.398, 22.508], [0.449, 9.237, 20.344], [7.431, 9.649, 22.504], [0.423, 4.107, 20.382], [3.929, 9.648, 22.506], [7.448, 0.076, 18.853], [2.179, 9.693, 24.464], [2.181, 0.563, 22.99], [0.432, 6.926, 22.701], [9.181, 0.563, 22.988], [5.681, 2.002, 24.514], [5.681, 4.444, 24.466], [7.066, 7.564, 19.16], [5.256, 3.762, 17.197], [7.431, 3.147, 24.09], [3.932, 1.676, 22.701], [3.988, 2.421, 19.165], [3.931, 6.924, 22.704], [7.429, 4.399, 22.507], [2.178, 4.442, 24.467], [7.532, 4.065, 20.329], [9.182, 5.812, 22.991], [7.469, 9.337, 20.421], [0.487, 2.643, 18.801], [9.506, 1.362, 17.019], [8.551, 0.818, 15.353], [2.212, 1.439, 19.192], [9.181, 4.441, 24.463], [2.08, 5.548, 20.882], [2.522, 6.928, 15.23], [5.682, 9.693, 24.463], [9.218, 1.362, 19.043], [9.183, 6.726, 18.858], [3.931, 3.147, 24.091], [8.161, 7.227, 14.93], [4.923, 9.893, 15.656], [7.903, 3.626, 13.639], [7.042, 5.27, 15.588], [0.497, 0.131, 18.946], [0.313, 9.291, 11.006], [2.198, 6.594, 19.048], [7.654, 1.374, 13.499], [9.232, 4.123, 16.943], [4.263, 7.481, 19.159], [1.265, 7.575, 11.657], [7.611, 5.147, 18.604], [0.114, 1.122, 12.133], [4.03, 2.892, 15.075], [7.179, 4.065, 16.974], [9.465, 5.169, 14.298], [5.231, 6.616, 11.791], [8.296, 8.438, 13.433], [3.863, 10.45, 18.829], [1.529, 4.839, 15.023], [6.735, 10.05, 12.57], [10.099, 2.49, 14.468], [9.148, 8.21, 20.363], [0.482, 3.327, 16.604], [2.03, 1.554, 13.887]]}, "structure_after_r2SCAN": {"cell_angstrom": [10.5, 10.5, 30.0], "elements": "O O O O O Si O Si O O O O Si O Si O Si O Si O O O O Si O Si Si Si O Si O O O Si O Si Si O Si Si O O Si O O Si O Si O O O O O O O Si Si O O O O Si O O O O O O Si O O Si O O O O Hf O Hf Hf Hf Hf O O O O O O O Hf O O O O O O Hf O Hf Hf O O O O O O Hf O O O O Hf O Hf O O O Hf O Hf O O O O Hf O O O O O Hf Hf Hf O O Hf Hf O O Hf O Hf Hf Hf Ce Ce Ce O O O Ta O O O Ce O O O Ta O O O O O Ce O O Ce O", "tags": "1110100010101001100111111110100100011111110100100011001110100000010000101121112222212122212111212212111121221121212122222211221222121111121121121111111111111111111111111", "positions_angstrom": [[4.606, 1.808, 10.471], [2.453, 7.535, 9.969], [3.956, 4.339, 10.075], [7.817, 4.798, 8.25], [8.942, 3.43, 11.714], [1.522, 1.25, 6.499], [5.402, 3.393, 7.993], [4.64, 0.647, 6.631], [7.044, 9.622, 15.32], [2.52, 8.545, 5.679], [3.811, 3.068, 12.541], [1.077, 5.396, 6.98], [4.592, 0.354, 9.743], [9.558, 6.74, 8.211], [8.636, 4.002, 7.094], [9.613, 0.882, 9.499], [3.843, 2.363, 16.749], [3.071, 0.876, 6.385], [10.462, 2.067, 8.853], [2.94, 4.702, 18.463], [4.121, 6.074, 14.227], [7.389, 6.238, 10.203], [8.884, 2.56, 20.271], [4.474, 7.085, 12.996], [0.709, 4.741, 12.234], [0.361, 5.224, 13.797], [5.368, 6.737, 19.617], [1.106, 8.886, 6.397], [0.727, 6.846, 13.763], [4.436, 5.568, 5.998], [0.708, 10.421, 5.937], [0.525, 3.041, 10.062], [4.964, 9.688, 5.997], [10.241, 6.297, 6.792], [1.336, 2.779, 5.894], [0.302, 1.135, 13.536], [3.452, 1.962, 13.713], [10.204, -0.141, 14.326], [4.589, 3.26, 11.136], [9.834, -0.008, 10.843], [2.976, 7.667, 12.675], [9.835, 5.388, 10.205], [2.011, 4.146, 6.526], [5.477, 8.226, 13.587], [1.316, 8.785, 8.023], [4.153, 4.334, 8.478], [4.415, 0.639, 13.668], [5.995, 3.208, 6.469], [0.04, 7.7, 6.014], [4.352, 5.691, 7.619], [2.091, 6.659, 16.933], [8.407, 9.803, 10.998], [7.597, 3.036, 6.363], [9.241, 5.176, 6.125], [3.096, 10.159, 9.663], [10.25, 4.052, 11.059], [6.503, 5.602, 11.439], [9.753, 3.099, 7.835], [7.294, 5.616, 12.819], [5.626, 4.54, 5.604], [3.855, 8.33, 7.918], [4.02, 8.399, 6.288], [4.667, 7.1, 5.552], [5.421, 1.825, 5.865], [1.115, 1.322, 8.044], [5.552, 9.884, 10.588], [2.792, 3.655, 7.879], [5.012, 0.698, 8.215], [2.661, 8.774, 8.941], [3.067, 4.83, 5.484], [6.07, 3.971, 11.376], [8.626, 5.834, 9.18], [1.931, 7.804, 20.174], [5.438, 2.68, 20.282], [1.881, 1.618, 24.241], [2.182, 1.908, 16.879], [3.589, 8.958, 20.182], [5.373, 7.914, 20.761], [7.13, 8.016, 23.814], [1.879, 5.429, 22.718], [0.13, 8.017, 23.816], [0.13, 2.765, 23.816], [7.13, 6.543, 22.426], [8.866, -0.171, 20.559], [0.129, 9.267, 22.232], [4.841, 1.002, 16.782], [0.131, 1.294, 22.426], [5.381, 6.871, 24.24], [0.131, 4.017, 22.233], [3.566, 3.731, 20.061], [8.878, 9.31, 24.187], [0.167, 7.406, 18.626], [1.918, 2.562, 20.358], [0.218, 4.994, 18.49], [8.879, 1.618, 24.24], [8.595, 6.939, 16.708], [3.631, 8.015, 23.817], [7.129, 1.293, 22.426], [5.441, 1.069, 18.904], [5.379, 5.429, 22.718], [7.254, 2.305, 15.48], [7.139, 2.268, 18.411], [5.35, 5.281, 20.379], [3.165, 8.616, 15.378], [1.88, 6.869, 24.242], [8.885, 5.124, 20.495], [5.379, 0.18, 22.715], [8.88, 6.869, 24.241], [5.383, -0.09, 20.569], [1.923, -0.172, 20.612], [3.628, 4.015, 22.235], [0.133, 8.894, 20.084], [7.129, 9.266, 22.23], [0.143, 3.765, 20.122], [3.628, 9.266, 22.233], [7.128, -0.249, 18.607], [1.877, 9.311, 24.19], [1.879, 0.18, 22.716], [0.13, 6.544, 22.427], [8.88, 0.181, 22.715], [5.38, 1.62, 24.241], [5.379, 4.061, 24.192], [6.734, 7.228, 18.881], [5.031, 3.542, 17.01], [7.13, 2.765, 23.816], [3.63, 1.293, 22.427], [3.716, 2.232, 18.581], [3.63, 6.542, 22.43], [7.128, 4.016, 22.233], [1.877, 4.06, 24.193], [7.23, 3.687, 20.076], [8.88, 5.43, 22.717], [7.156, 8.981, 20.158], [0.188, 2.322, 18.6], [9.256, 1.061, 16.822], [8.44, 0.552, 15.122], [1.901, 1.076, 18.92], [8.879, 4.059, 24.189], [1.823, 5.17, 20.603], [2.442, 6.787, 15.017], [5.38, 9.311, 24.189], [8.925, 1.035, 18.806], [8.86, 6.382, 18.625], [3.63, 2.765, 23.817], [7.874, 6.993, 14.748], [4.834, 9.781, 15.355], [7.804, 3.422, 13.515], [6.872, 4.952, 15.363], [0.216, -0.202, 18.69], [0.416, 9.264, 10.824], [1.874, 6.302, 18.76], [7.614, 1.123, 13.242], [8.977, 3.819, 16.737], [3.946, 7.13, 18.926], [1.15, 7.468, 11.534], [7.327, 4.811, 18.38], [-0.102, 1.006, 11.972], [3.7, 2.699, 15.12], [6.907, 3.729, 16.755], [9.336, 5.055, 14.193], [5.138, 6.471, 11.636], [8.241, 8.28, 13.224], [3.597, 10.2, 18.652], [1.395, 4.745, 14.934], [6.83, 9.755, 12.328], [9.941, 2.346, 14.283], [8.822, 7.852, 20.111], [0.282, 3.157, 16.459], [1.886, 1.486, 13.601]]}, "run_times": ["melt and quench of 2 cells with the learned potential PET-MAD, 64 runs (169 atoms): 2,068 to 5,326 s each on 4 vCPUs (AMD EPYC, Intel Xeon).", "r²SCAN relaxation, 127 runs (169 atoms): 461 to 5,617 s each on 16 vCPUs (AMD EPYC, Intel Xeon).", "HSE06 single point, 4 runs (169 atoms): 771 to 1,297 s each on 16 vCPUs (AMD EPYC, Intel Xeon)."]}